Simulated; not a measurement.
{"material": "amorphous Al₇₇Hf₁₇Sr₆ oxynitride with 7% N", "nominal_atomic_percent": {"Al": 30.77, "Hf": 6.79, "N": 4.2, "O": 55.84, "Sr": 2.4}, "how_its_cells_were_made": "The learned potential PET-MAD-S 1.6 cooled 6 melts of about 99 atoms (starting temperature 3200 to 3700 K) at 71 to 82 K/ps, with its pressure corrected to DFT's, to 45% of their starting temperature, and then to 300 K in a few ps. VASP, in r²SCAN+rVV10 without spin, then relaxed each glass's atoms and volume at 0 K. Springs kept the hot anions from pairing. So fast a quench leaves more disorder than a real glass has, and the composition may really crystallise or unmix.", "cell": "Number 1 of 6. One cell's values scatter about the glass's.", "atoms_in_the_cell": {"Al": 30, "Hf": 7, "N": 4, "O": 55, "Sr": 2}, "structure": {"method": "A learned potential's quench, last relaxed in r²SCAN+rVV10 by our DFT code.", "cubic_cell_side_angstrom": 10.466, "positions_angstrom": {"Al": [[3.54, 9.03, 9.3], [2.14, 4.41, 8.15], [2.54, 7.21, 7.54], [7.81, 6.17, 5.4], [0.93, 3.33, 0.28], [5.92, 1.73, 4.37], [2.43, 6.06, 0.2], [3.04, 7.9, 4.21], [8.56, 8.6, 5.88], [0.13, 4.07, 5.8], [0.32, 2.71, 2.87], [5.96, 9.15, 4.39], [2.9, 5.46, 5.39], [2.77, 2.22, 4.59], [0.01, 5.83, 1.71], [8.31, 4.8, 9.9], [3.3, 1.83, 1.95], [7.32, 9.63, 1.66], [9.51, 10.25, 3.23], [4.22, 3.08, 6.84], [4.38, 9.48, 1.61], [7.89, 3.62, 4.12], [0.41, 6.83, 4.72], [5.2, 6.86, 0.23], [10.04, 6.25, 7.58], [7.23, 3.95, 6.85], [5.28, 5.59, 7.8], [0.94, 8.11, 9.75], [1.43, 8.5, 2.1], [9.46, 2.45, 8.75]], "Hf": [[7.96, 6.76, 2.53], [8.28, 2.54, 1.3], [7.94, 8.06, 9.16], [0.37, 0.8, 5.88], [10.34, 0.24, 0.12], [3.51, 10.28, 6.48], [2.63, 1.2, 9.35]], "N": [[1.08, 7.11, 0.92], [9.42, 6.95, 5.98], [1.8, 9.81, 10.0], [3.42, 5.53, 7.33]], "O": [[4.31, 8.96, 4.98], [4.23, 0.22, 8.59], [6.86, 2.6, 3.01], [6.6, 0.19, 4.95], [8.14, 3.61, 8.29], [9.7, 8.83, 9.8], [5.57, 3.78, 7.7], [1.76, 0.3, 7.37], [2.03, 2.4, 3.02], [9.84, 6.34, 3.29], [7.26, 5.35, 3.89], [2.12, 7.25, 5.79], [6.69, 5.67, 6.64], [7.14, 3.91, 0.46], [8.45, 8.69, 2.65], [8.62, 1.28, 9.87], [9.18, 3.54, 2.92], [2.91, 2.84, 8.0], [4.6, 8.53, 0.16], [9.49, 1.56, 7.17], [2.35, 0.51, 4.96], [3.15, 8.69, 2.51], [3.53, 3.73, 5.31], [0.47, 4.67, 7.44], [1.71, 4.72, 9.78], [2.75, 7.32, 9.41], [4.01, 0.57, 1.02], [4.65, 1.49, 6.19], [9.67, 3.71, 10.19], [8.32, 0.55, 1.95], [1.24, 8.04, 3.77], [1.14, 5.17, 4.89], [8.84, 5.98, 0.91], [7.1, 9.16, 0.02], [8.82, 4.28, 5.62], [4.01, 5.68, 0.72], [0.87, 4.32, 1.8], [9.59, 9.72, 5.04], [0.3, 9.85, 1.97], [2.6, 2.54, 0.47], [4.35, 1.96, 3.47], [7.84, 9.03, 7.45], [10.44, 1.97, 1.29], [3.75, 6.26, 4.07], [6.8, 2.9, 5.47], [8.76, 6.2, 8.8], [5.98, 6.6, 9.12], [1.1, 2.67, 5.55], [10.16, 1.32, 3.91], [6.25, 6.78, 1.62], [0.78, 7.38, 8.11], [7.18, 7.88, 4.87], [3.67, 8.55, 7.57], [0.67, 1.91, 9.35], [5.84, 9.47, 2.61]], "Sr": [[6.93, 0.87, 7.61], [5.05, 4.73, 2.69]]}}, "density": {"method": "The volume that VASP's r²SCAN+rVV10 gave after the learned potential's quench.", "known_error": "It was 4% from the measured density (root mean square) in 45 oxide glasses and dense films.", "g_per_cm3": 4.59}, "thermal_conductivity": {"method": "Calculated by the harmonic theory of Allen and Feldman, in r²SCAN+rVV10 without spin, by our plane-wave PAW DFT code. That relaxed the cell's atoms again at its volume, to 0.003 eV/Å, and found its force constants by perturbation theory, at 500 eV and Γ. They were interpolated to 4×4×4 wavevectors, with the long-ranged forces of the Born charges. A mode's diffusivity sums its couplings to the others by the heat flux, and we gave that sum's delta function a Gaussian's standard deviation of 1.5 meV, which is four spacings of the lower half of the modes. The modes have Bose–Einstein statistics, and the structure is frozen at every temperature. Anharmonicity, the long free paths of sound waves, any electrons' heat and a film's interfaces are left out.", "known_error": "It usually reads low, and it failed its check on films. For about 55 bulk oxide glasses at room temperature, it gave a median 0.8 of the measured value, and 0.65 to 1.1 for eight in ten. About a quarter of those were measured as diffusivities, which we multiplied by our own heat capacities. For 19 oxide and nitride films the median was 0.8 too, but that range was 0.5 to 1.6, and it predicted the changes between one laboratory's films no better than assuming none. In–Zn and In–Ga–Zn oxides read 0.45 to 0.75, and no oxide of Hf or Zr could be checked. Other temperatures are nearly unchecked, and the cold values can be much lower still, as Si₃N₄'s was at 100 K.", "at_300_k_w_per_m_k": 1.02, "along_x_y_and_z_at_300_k_w_per_m_k": [0.953, 0.995, 1.12], "by_temperature_w_per_m_k": {"100 K": 0.392, "150 K": 0.614, "200 K": 0.791, "250 K": 0.925, "300 K": 1.02, "400 K": 1.15, "500 K": 1.23, "600 K": 1.28}}, "dielectric_response": {"method": "Perturbation theory in r²SCAN+rVV10 by our DFT code, on a shifted 2×2×2 mesh, with the ions' part from the harmonic modes at Γ. One soft mode can dominate that part in a cell.", "known_error": "These weren't themselves checked against measurements. In 356 oxide cells both constants were a median 2% above those of a method in VASP, whose static constant erred by about 25% against measured oxides. That one was 1.6 to 1.8 times too high for five of nine films with much La or Zr, and only 0.4 to 0.6 of the four highest measured constants, those of Nb₂O₅, SrTa₂O₆, LaLuO₃ and a bismuth borate.", "electronic_dielectric_constant": 3.18, "static_dielectric_constant": 10.8, "mean_born_charges_e": {"Al": 2.76, "Hf": 4.31, "N": -2.31, "O": -1.98, "Sr": 2.62}}, "run_times": ["r²SCAN+rVV10 relaxation, perturbation theory with a field and Allen–Feldman sums in our DFT code (98 atoms): 372 s on 16 vCPUs (AMD EPYC)."]}